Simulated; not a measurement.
{"formula": "Ta4Cr2Al3C3", "space_group": "C2/c", "property": "altermagnetism and spin splitting", "method": {"name": "r²SCAN", "program": "dft", "known_error": "Its classing of a given order agreed with a second analysis for all 137 antiferromagnets in our tests, so it is as sure as the calculated order and structure."}, "notes": ["The values leave out spin–orbit coupling.", "The remaining notes are on the crystal's structure and ground state.", "r²SCAN puts the magnetic metals Cr, Fe and Co too low in energy beside many of their compounds, so one that has been made can seem unstable, most of all where that element is among its competing phases.", "r²SCAN can give a metal moments that are too large, or that the real one lacks, and can choose the wrong order."], "structure": {"cell": {"a": 9.114, "b": 5.254, "c": 13.876, "beta": 102.69}, "sites": [["Ta", "8f", 0.1132, 0.085, 0.0902], ["Ta", "8f", 0.2216, 0.0808, 0.4098], ["Cr", "8f", 0.0522, 0.4205, 0.9128], ["Al", "4e", 0, 0.8927, 0.25], ["Al", "8f", 0.155, 0.4264, 0.2501], ["C", "4c", 0.25, 0.25, 0], ["C", "8f", 0.0822, 0.254, 0.4997]], "relaxed_in": "r²SCAN", "starting_structure": "a calculated one from the Open Quantum Materials Database"}, "values": {"is_altermagnet": false, "largest_spin_moment_within_a_sphere_μB": 1.93, "best_other_order_less_best_altermagnet_meV_per_magnetic_atom": -105}, "ground_state": {"method": "r²SCAN", "program": "dft", "energy_above_hull_meV_per_atom": 111, "magnetic_order": "antiferromagnetic"}, "notes_on_the_results": {"notes": ["In the calculated order, spins are opposed in all of the Cr–Cr pairs at 2.91 Å. The real crystal's pattern can be another.", "It isn't an altermagnet, since a translation takes one spin's atoms to the other's, which makes the two spins' bands the same at every k-point. Of the orders that were searched, the best altermagnet lies 105 meV per Cr higher. That compares the best order of each sort on the structure and k-points of the search's rougher runs, and so leaves out what each gains by relaxing."]}}